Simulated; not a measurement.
{"series": "Core levels after adsorption of the compounds MF3 on α-cristobalite SiO₂(101) with 2.4 OSiMe₃ and 2.4 OH per nm²", "what_changes": "the central atom M", "about": "These values are gathered from the members' own records, and the series may have further members that aren't given here. A pair of members is compared in the methods that have both. The methods disagree on it if two put it in opposite orders, each by more than any stated margin, and it's otherwise too close to tell if one is within that margin. Signs are counted likewise. A percentage is null where the mean size is within the margin. Agreement between methods doesn't show that they're right.", "quantities": [{"quantity": "F 1s binding energy from the clean face's vacuum level, in eV", "methods_and_checks": ["Plane-wave PAW DFT in VASP 6.6.1, as the difference of total energies with and without a core hole, corrected on a surface for the hole's periodic images. Each functional takes the same structure, which r²SCAN+rVV10 in our DFT code relaxed, mostly from a learned potential's proposal. Each element's binding energies are tied to one measured line, so the functionals' agreement on their size shows little, and it's their changes between members that test them. The runs have a frozen core, and on our test molecules r²SCAN's 2p shifts of Al, Si, P and S were on average 6 to 7% larger than all-electron PySCF's, by up to 0.6 eV, and some metals' were off by as large a share or more. A small shift whose initial- and final-state parts nearly cancel can be off by a larger one. A member with unlike atoms of an element gives the sort that its note names. Unless the quantity names an element, that atom can be of another element from one member to the next, as the one that binds comes first. Outside metals each face has its own zero, its vacuum level, so a change of binding energy between faces includes that of their potentials, and spectra wouldn't show it as it stands. Members can differ in their site and coverage, and their own records have the known errors."], "members": [{"member": "BF3", "note": "1s of F in BF3, bonded to B; its sort is unchecked against measurements", "r²SCAN": 691.59, "HSE06": 691.55, "PBEsol": 691.53}, {"member": "ClF3", "note": "1s of F in ClF3 (which has no bond to the surface), bonded to Cl; the mean of 2 at 690.20 and 1 at 692.03 in r²SCAN; its own record has a doubt; its sort is unchecked against measurements. At least one line's energy was slow to settle, probably as electrons drifted into a level that the hole pulls down, so every functional's value may include some or all of that transfer.", "r²SCAN": 690.81, "HSE06": 690.86, "PBEsol": 690.81}], "agreement": {"margin": 0.1, "all methods": {"on_each_member's_sign": {"agree": 2, "disagree": 0}, "on_each_pair's_order": {"agree": 1, "disagree": 0}}, "HSE06 against r²SCAN": {"on_each_member's_sign": {"agree": 2, "disagree": 0}, "on_each_pair's_order": {"agree": 1, "disagree": 0}, "mean_difference": 0.005, "mean_absolute_difference_as_percent_of_the_mean_size": 0.0, "mean_absolute_difference_in_changes_between_members_as_percent_of_their_mean_size": 11.5}, "PBEsol against r²SCAN": {"on_each_member's_sign": {"agree": 2, "disagree": 0}, "on_each_pair's_order": {"agree": 1, "disagree": 0}, "mean_difference": -0.03, "mean_absolute_difference_as_percent_of_the_mean_size": 0.0, "mean_absolute_difference_in_changes_between_members_as_percent_of_their_mean_size": 7.7}}}]}